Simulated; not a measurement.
{"formula": "Ca4Mg4Ru3H22", "space_group": "P-43m", "property": "spin–orbit splittings at the band edges", "method": {"name": "r²SCAN with spin–orbit coupling", "program": "dft", "known_error": "In our tests on 11 semiconductors with no atom heavier than tellurium, r²SCAN's split-off energies were typically 5% under the measured ones (in Carrier and Wei, arXiv:cond-mat/0403409), while its gaps are usually too narrow, and its spin splittings have had only one test against measurement (Sakano et al., arXiv:1205.3005)."}, "notes": ["The bands, and so the gap, were made self-consistent with spin–orbit coupling, with no atom moved.", "The remaining notes are on the crystal's structure and ground state.", "The gap in r²SCAN is typically 20 to 30% too narrow, by our tests."], "values": {"r²SCAN_gap_without_the_coupling_eV": 2.84, "r²SCAN_gap_with_the_coupling_eV": 2.8, "valence_top_at": "Γ", "conduction_bottom_at": "Γ", "valence_spin_splitting_meV": 6, "conduction_spin_splitting_meV": 0, "conduction_spin_splitting_coefficient_α_eV_Å": "under 0.05"}, "structure": {"cell": {"a": 6.809}, "sites": [["Ca", "4e", 0.2042, 0.2042, 0.2042], ["Mg", "4e", 0.7119, 0.7119, 0.7119], ["Ru", "3c", 0, 0.5, 0.5], ["H", "4e", 0.8705, 0.8705, 0.8705], ["H", "6g", 0.2468, 0.5, 0.5], ["H", "12h", 0.2523, 0.5, 0]], "relaxed_in": "r²SCAN", "starting_structure": "a guess, made by putting other elements into another crystal's structure, and relaxing or resizing it with learned potentials"}, "ground_state": {"method": "r²SCAN", "program": "dft", "energy_above_hull_meV_per_atom": 0, "magnetic_order": "none"}, "notes_on_the_results": {"notes": ["Without the coupling, the valence edge at Γ is a threefold level. With it, the second pair of levels there lies under 1 meV lower than the first, and the third 110 meV lower. The closest fit to one threefold level has a split-off energy of 110 meV. That doesn't count as a value, since without the coupling another level lies only 231 meV beyond it, and may be among those pairs.", "Without the coupling, the conduction edge isn't a threefold level that lies clear of the other bands, so it gets no split-off energy.", "Spins at the valence edge: the band's two branches lie 5.7 meV apart. The edge lies 0.109 Å⁻¹ from Γ, where time reversal makes them meet, and under 1 meV higher than the band there. At Γ the level is fourfold, or nearly, so no one linear coefficient describes it.", "Spins at the conduction edge: the band's two branches lie within 1 meV of each other. Near Γ they have no splitting that is linear in k, or one with a coefficient under 0.05 eV Å."]}, "run_times": {"this_property": ["r²SCAN+SOC single point with band energies (33 atoms, 32 k-points, with a search for the band edges over many further k-points): 60 s on 16 vCPUs (Intel Xeon)."]}}